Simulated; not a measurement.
{"formula": "CsCdAmTe3", "space_group": "Cmcm", "property": "Bader charges", "method": {"name": "r²SCAN+rVV10, with Bader's analysis of the density", "program": "our DFT code", "known_error": "In our tests on over 100 crystals, our DFT code's and VASP's mean charges of an element differed by 0.01 e in the median, and by about 0.3 e at most, in perchlorates, where our DFT code's match a calculation with all the electrons."}, "notes": ["A Bader charge is not an oxidation state: in a salt it's usually smaller, and in an alloy it also counts how the atoms share the space.", "Our own script averages the atoms' charges, and gives any maximum of the density on a bond between two like atoms of a non-metal or metalloid to those atoms.", "Electrons between the atoms, as in an electride, count as an atom's unless the density has a maximum there.", "The values leave out spin–orbit coupling.", "The remaining notes are on the crystal's structure and ground state.", "Nearly all the compounds of Am from which the hull is built are copies of like elements' compounds, so a missing competing phase is likelier than usual.", "A partly filled 5f shell has several states in r²SCAN, and a calculation can end in one that is up to 0.1 eV per atom above the lowest, with another gap and another ranking of the magnetic orders. In our tests, r²SCAN's volumes for metals with moments on americium ran from 4 to 15% too large. In our tests against measurement, r²SCAN bound trivalent americium too weakly, by about 0.8 eV for each Am atom, and tetravalent by 0.4. So it can make americium divalent where it really isn't.", "The ground state's moments on americium are the spins alone, without the orbital moments that spin–orbit coupling brings. In trivalent americium, the usual kind, the orbital moment cancels the spin, so americium may really have no moment.", "DFT can miss strong correlation in the 5f bands of americium, so the real states at the Fermi level may be quite different.", "r²SCAN+rVV10 can give a metal moments that are too large, or that the real one lacks, and can choose the wrong order."], "caution": "The crystal's structure or ground state is in some doubt; see the notes after the results.", "structure": {"cell": {"a": 4.573, "b": 16.602, "c": 11.96}, "sites": [["Cs", "4c", 0, 0.2528, 0.25], ["Cd", "4c", 0, 0.5397, 0.25], ["Am", "4a", 0, 0, 0], ["Te", "4c", 0, 0.9351, 0.25], ["Te", "8f", 0, 0.3734, 0.549]], "relaxed_in": "r²SCAN+rVV10", "starting_structure": "a guess, made by putting other elements into another crystal's structure, with its cell estimated from like compounds, by learned potentials and a fit to DFT's volumes"}, "values": {"mean_charges_e": {"Cs": 0.78, "Cd": 0.48, "Am": 1.49, "Te": -0.92}, "mean_basin_volumes_Å3": {"Cs": 39.5, "Cd": 22.6, "Am": 23.0, "Te": 47.3}}, "ground_state": {"method": "r²SCAN+rVV10", "program": "our DFT code", "energy_above_hull_meV_per_atom": 2, "magnetic_order": "ferromagnetic", "kind_of_order_is_decided_in_this_method": false}, "notes_on_the_results": {"notes": ["The remaining notes are on the crystal's structure and ground state.", "The magnetic order is undecided, since the lowest states are too close to rank with confidence."]}, "run_times": {"this_property": ["Our DFT code, r²SCAN+rVV10 single point with Bader charges (12 atoms, 240 k-points, spin-polarised): 91 s on 16 vCPUs (AMD EPYC)."]}}